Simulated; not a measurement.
{"formula": "Ti7Zn3", "space_group": "C2/m", "property": "relaxed structure and formation energy", "method": {"name": "r²SCAN", "program": "dft", "known_error": "On alloys and other crystals with few anions or none in our tests, it missed measured formation enthalpies by 0.05 eV per atom and volumes by 1.5% on average. Its competing phases and elements may have used any of our builds. Put on one zero, their energies agreed within 0.13 meV per atom in nine of ten, but about one magnetic run in fifty ended in another state."}, "notes": ["A learned potential took the relaxation's first steps, and DFT finished it. No distortion of lower symmetry was looked for, except any that an order of spins or orbitals brings, so the crystal may be unstable against one.", "The hull is built from a list of measured and predicted phases of these elements, in the same method. Most of those were relaxed by a learned potential and then loosely by DFT, which in a few left the potential's cell as it was.", "In our tests the cohesive energies of 22 transition metals missed by 0.4 eV per atom on average, and a compound carries its elements' errors in proportion.", "The states at the Fermi level are averaged over about 0.1 eV.", "A label such as Ti1 counts that element's sites, in the structure's order.", "The formation energy is relative to ω-Ti (lower in r²SCAN than its usual form) and hcp Zn.", "Our list of phases has no other structure of this formula, so none was compared.", "r²SCAN can give a metal moments that are too large, or that the real one lacks, and can choose the wrong order."], "structure": {"cell": {"a": 14.331, "b": 4.004, "c": 5.666, "beta": 98.29}, "sites": [["Ti", "2a", 0, 0, 0], ["Ti", "4i", 0.2008, 0, 0.5859], ["Ti", "4i", 0.3985, 0, 0.2141], ["Ti", "4i", 0.4035, 0, 0.7154], ["Zn", "2c", 0, 0, 0.5], ["Zn", "4i", 0.2016, 0, 0.0881]], "relaxed_in": "r²SCAN", "before_relaxation": {"source": "a calculated one from the Alexandria database", "space_group": "C2/m", "cell": {"a": 14.356, "b": 4.019, "c": 5.638, "beta": 98.92}, "sites": [["Ti", "2a", 0, 0, 0], ["Ti", "4i", 0.2001, 0, 0.5829], ["Ti", "4i", 0.3996, 0, 0.2136], ["Ti", "4i", 0.4018, 0, 0.7079], ["Zn", "2c", 0, 0, 0.5], ["Zn", "4i", 0.2018, 0, 0.0872]]}}, "values": {"formation_energy_eV_per_atom": -0.124, "energy_above_hull_meV_per_atom": 38, "cohesive_energy_eV_per_atom": 3.84, "band_gap_eV": 0.0, "states_at_fermi_level_per_eV_per_atom": 0.7, "unenhanced_sommerfeld_coefficient_mJ_per_K2_per_mol_of_atoms": 1.65, "density_g_per_cm3": 5.48, "volume_Å3_per_atom": 16.08, "magnetic_order": "antiferromagnetic", "kind_of_order_is_decided_in_this_method": true, "net_moment_μB_per_formula_unit": 0.0, "dimensions_of_bonding": 3, "is_polar": false, "nearest_neighbours_Å": {"Ti–Ti": 2.71, "Zn–Zn": 2.71, "Ti–Zn": 2.81}, "neighbours": {"Ti1": "8 Ti (4 at 2.81 and 4 at 2.85 Å) and 4 Zn (2 at 2.83 and 2 at 2.86 Å) [cuboctahedron]", "Ti2": "7 Ti at 2.71 to 2.90 Å and 5 Zn at 2.82 to 2.94 Å [cuboctahedron]", "Ti3": "7 Ti at 2.79 to 2.85 Å and 5 Zn (1 at 2.81, 2 at 2.84 and 2 at 2.88 Å) [cuboctahedron]", "Ti4": "8 Ti at 2.81 to 2.90 Å and 4 Zn (2 at 2.81 and 2 at 2.83 Å) [cuboctahedron]", "Zn1": "12 Ti at 2.81 to 2.85 Å [cuboctahedron]", "Zn2": "2 Zn at 2.71 Å and 10 Ti at 2.81 to 2.94 Å [cuboctahedron]"}, "lowest_mixture_of_other_formulas": [{"formula": "Ti2Zn", "space_group": "I4/mmm", "share_of_atoms": 0.9, "formation_energy_eV_per_atom": -0.18, "structure_is_from": "the Materials Project"}, {"formula": "Ti", "share_of_atoms": 0.1}], "energy_above_that_mixture_meV_per_atom": 38}, "notes_on_the_results": {"notes": ["The relaxed crystal is itself among the listed phases, one from Alexandria."]}, "run_times": {"relaxation_and_ground_state": ["The learned potential PET-MAD, first guess at the structure, which DFT may not use (10 atoms): 19 s on 4 vCPUs (AMD EPYC).", "r²SCAN single point (10 atoms, 72 k-points, spin-polarised): 59 s on 4 vCPUs (AMD EPYC).", "r²SCAN relaxation, 4 runs (spin-polarised): from 27 s (10 atoms, 240 k-points, 6 steps) to 58 s (20 atoms, 120 k-points, 6 steps) on 16 vCPUs (AMD EPYC), summing to 2.7 min.", "r²SCAN single point (10 atoms, 288 k-points, light settings): 17 s on 4 vCPUs (AMD EPYC).", "r²SCAN single point, 36 runs (spin-polarised): from 12 s (10 atoms, 288 k-points, light settings) to 2.9 min (20 atoms, 192 k-points, light settings) on 16 vCPUs, summing to 26 min.", "r²SCAN single point with band energies (20 atoms, 324 k-points, bands at 225 k-points, spin-polarised): 96 s on 16 vCPUs (AMD EPYC).", "Together these used 8.2 vCPU-hours."]}}